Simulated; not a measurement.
{"formula": "PbSbSe2F", "space_group": "P4/nmm", "property": "one free layer's structure and bands, and the energy to peel it off the crystal", "method": {"name": "r²SCAN+rVV10, with HSE06 for the gap that is marked so", "program": "dft", "known_error": "In our tests its exfoliation energies lay within the wide scatter of measurements for three crystals and 35% under the one measurement for a fourth, the gaps of 11 monolayers were on average a fifth narrower than tunnelling spectra give on a substrate (which itself narrows them), and the ionisation energies of three dichalcogenides were within 0.15 eV of the usual values on a substrate, so that with the narrow gaps their affinities came out 0.4 to 0.6 eV too large, while wide-gap BN's ionisation energy was 1.5 eV too small. Those tests were all without HSE06."}, "notes": ["The layer's other figures leave out spin–orbit coupling.", "The layer was relaxed with about 14 Å of vacuum between its images, keeping its symmetry, and wasn't tested for distortions or unstable vibrations. Its cell is converged to about 0.3% by its stress, with any steps made between relaxations in fixed cells.", "The space group and the ground state are the bulk crystal's, as are the sizes of the errors in the later notes, though their warnings about the method hold for the layer too.", "The remaining notes are on the crystal's structure and ground state.", "The ground state's two gaps alone don't show whether spin–orbit coupling has inverted the bands.", "Without spin–orbit coupling, the gap in r²SCAN+rVV10 of a compound of Pb, Bi or Po can be far wider than the real one, as it is in PbTe and Bi₂Te₃.", "With spin–orbit coupling a gap in r²SCAN+rVV10 is usually too narrow, unless the bands are inverted, so it needn't be nearer the real one than the gap without."], "caution": "Some of these results are doubtful; see the notes after them.", "values": {"exfoliation_energy_meV_per_Å2": 31.6, "exfoliation_energy_meV_per_atom": 53, "layer_band_gap_eV": 0.3, "layer_gap_is_direct": true, "layer_valence_top_at": "X", "layer_conduction_bottom_at": "X", "layer_band_gap_hse06_eV": 0.4, "layer_band_gap_with_spin_orbit_eV": 0.12, "layer_ionisation_energy_eV": 4.91, "layer_electron_affinity_eV": 4.61, "layer_magnetic_order": "none", "layer_thickness_between_outermost_nuclei_Å": 11.19, "layer_strain_when_freed_percent": -0.4, "layer_spacing_in_the_crystal_Å": 14.24, "shortest_contact_between_layers_Å": 3.44}, "structure": {"free_layer": {"layer_group_in_its_standard_setting": "p4/nmm", "cell": {"a": 4.068, "b": 4.068, "gamma": 90.0}, "columns": ["element", "x", "y", "height_Å"], "atoms": [["Pb", 0.5, 0.5, -1.525], ["Pb", 0.0, 0.0, 1.525], ["Sb", 0.0, 0.0, -5.255], ["Sb", 0.5, 0.5, 5.255], ["Se", 0.5, 0.5, -5.595], ["Se", 0.0, 0.0, -2.738], ["Se", 0.5, 0.5, 2.738], ["Se", 0.0, 0.0, 5.595], ["F", 0.0, 0.5, 0.0], ["F", 0.5, 0.0, 0.0]], "relaxed_in": "r²SCAN+rVV10"}, "bulk_crystal": {"origin_choice": 2, "cell": {"a": 4.083, "c": 14.238}, "sites": [["Pb", "2c", 0.25, 0.25, 0.1066], ["Sb", "2c", 0.25, 0.25, 0.6307], ["Se", "2c", 0.25, 0.25, 0.3891], ["Se", "2c", 0.25, 0.25, 0.8086], ["F", "2a", 0.75, 0.25, 0]], "relaxed_in": "r²SCAN+rVV10", "starting_structure": "a calculated one from the Alexandria database"}}, "ground_state": {"method": "r²SCAN+rVV10", "program": "dft", "energy_above_hull_meV_per_atom": 6, "magnetic_order": "none"}, "notes_on_the_results": {"notes": ["Where the edges lie is less sure than the gap, since other valleys may come close.", "In HSE06, by the DFT code, at the same positions and without spin–orbit coupling, the layer's gap is 0.40 eV, direct or nearly so. The crystal's gap in HSE06 is 0.38 eV.", "In the DFT code's r²SCAN+rVV10, the layer's gap is 0.12 eV with spin–orbit coupling and 0.30 eV without. The gaps alone don't show whether it has inverted the bands.", "The shortest contact between the crystal's layers is Sb–Se, which may be partly a chemical bond, unlike those in the van der Waals crystals of our tests."]}, "run_times": {"this_property": ["r²SCAN+rVV10 single point, 8 runs (10 atoms): from 8 s (64 k-points, cell with vacuum) to 25 s (192 k-points) on 4 vCPUs (Intel Xeon), summing to 1.8 min.", "r²SCAN+rVV10 single point (10 atoms, 192 k-points): 10 s on 16 vCPUs (Intel Xeon).", "r²SCAN+rVV10 relaxation in a fixed cell, 3 runs (10 atoms, 64 k-points, cell with vacuum): from 7 s (6 steps) to 14 s (5 steps) on 16 vCPUs (Intel Xeon), summing to 30 s.", "r²SCAN+rVV10 single point with band energies, 4 runs (10 atoms, 64 k-points, cell with vacuum): from 15 s (bands at 90 k-points) to 24 s (bands at 91 k-points) on 16 vCPUs (Intel Xeon), summing to 78 s.", "r²SCAN+rVV10 single point with band energies, 2 runs (10 atoms, 64 k-points, bands at 7 k-points, cell with vacuum): 15 s each on 4 vCPUs (Intel Xeon).", "HSE06 single point with band energies, 46 runs (10 atoms): from 18 s (98 k-points, bands at 12 k-points) to 1.9 min (50 k-points, bands at 7 k-points) on 16 vCPUs, summing to 34 min.", "r²SCAN+rVV10+SOC single point with band energies, 2 runs (10 atoms, 36 k-points, cell with vacuum): 14 s (with a search for the band edges over many further k-points) and 18 s (bands at 10 k-points) on 16 vCPUs (Intel Xeon).", "Together these used 10 vCPU-hours."]}}